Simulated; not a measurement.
{"formula": "Rb2Pt(OH)6", "space_group": "R-3", "property": "refractive index and optical absorption", "method": {"name": "r²SCAN by independent particles, moved to HSE06's gap, without excitons, local fields, phonons or spin–orbit coupling", "program": "dft", "known_error": "In our tests on 54 crystals with direct gaps over 1.2 eV, it missed the refractive index measured below the gap by 3% on average, while Abbe numbers were about a quarter too high, and absorption near the edge was often only half the measured."}, "notes": ["If p, d or f levels of Pt form a band edge, spin–orbit coupling mixes them, which can brighten a weak or forbidden transition, though not one that parity forbids, and can shrink the spread between polarisations.", "If this gap lies between the filled and the empty d levels of Pt, excitations within that shell can absorb light far below it.", "The onsets share the error of HSE06's gap. We have no test on such crystals, and in our tests on nine compounds of Pd, Pt or Ir without moments, none an oxide, fluoride or chloride, HSE06 missed the measured gap by 0.3 eV on average, either way.", "Coordinates of k are in the reciprocal axes of the conventional cell.", "The remaining notes are on the crystal's structure and ground state.", "In our tests on compounds of Rh, Ir, Pd, Pt or Au with oxygen or a halogen, the gap in r²SCAN was typically 30 to 50% narrower than HSE06's, which may itself be too wide."], "structure": {"cell": {"a": 6.64, "c": 12.974}, "sites": [["Rb", "6c", 0, 0, 0.29], ["Pt", "3a", 0, 0, 0], ["O", "18f", 0.0554, 0.4729, 0.7585], ["H", "18f", 0.0292, 0.5825, 0.7978]], "relaxed_in": "r²SCAN", "starting_structure": "a guess, made by putting other elements into another crystal's structure, and relaxing or resizing it with learned potentials"}, "values": {"refractive_index_at_long_wavelengths": 1.74, "electronic_permittivity": 3.02, "refractive_index_at_589_nm": 1.77, "refractive_index_at_589_nm_by_polarisation": {"across c": 1.75, "along c": 1.79}, "birefringence_at_long_wavelengths": 0.036, "birefringence_at_589_nm": 0.04, "abbe_number": 39, "onset_of_direct_absorption_at_1_per_μm_eV": 4.8, "onset_above_band_gap_eV": 0.54, "onset_of_direct_absorption_at_10_per_μm_eV": 6.09, "direct_absorption_at_589_nm_per_μm": 0, "efficiency_of_an_ideal_solar_cell_0.5_μm_thick_by_direct_absorption_percent": 0.0}, "ground_state": {"method": "r²SCAN", "program": "dft", "energy_above_hull_meV_per_atom": 0, "magnetic_order": "none"}, "notes_on_the_results": {"notes": ["Every transition is moved up by 1.45 eV, which makes the least direct gap 4.27 eV, as in HSE06. That is also its band gap, to within 0.02 eV.", "The transition across r²SCAN's least direct gap, at the zone-boundary point k = (0, 0.5, 1), is forbidden or nearly so: its Kane energy 2|p|²/m is under 0.01 eV. The first transition at that point whose mean Kane energy is 1 eV or more lies 2.51 eV higher.", "Direct absorption that is under 1 per μm, but can still matter in a thick piece, begins at the least direct gap of 4.27 eV.", "Some polarisation reaches 1 per μm at 4.73 eV, and at 4.82 eV all of them do, a spread of 0.09 eV. By axis, it is first reached at 4.82 eV across c and 4.73 eV along c.", "Up to 11 eV, the mean ε₂, smoothed by 0.1 eV, has peaks of 3.7 at 6.7 eV and 5.6 at 7.7 eV."]}, "run_times": {"this_property": ["HSE06 single point with band energies (15 atoms, 4×4×4 k-mesh, bands at 1 k-point): 10 s on 16 vCPUs (Intel Xeon).", "r²SCAN single point with independent-particle optics (15 atoms, 5×5×5 k-mesh, 84 bands, k·p interpolation between the k-points): 39 s on 4 vCPUs (Intel Xeon).", "r²SCAN single point with independent-particle optics (15 atoms, 5×5×5 k-mesh, 1 k-point for the optics, 28 empty bands): 14 s on 4 vCPUs (Intel Xeon).", "Together these used 6.2 vCPU-minutes."]}}